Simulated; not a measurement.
{"formula": "YZrO3", "space_group": "C2", "property": "Bader charges", "method": {"name": "r²SCAN, with Bader's analysis of the density", "program": "our DFT code", "known_error": "In our tests on over 100 crystals, our DFT code's and VASP's mean charges of an element differed by 0.01 e in the median, and by about 0.3 e at most, in perchlorates, where our DFT code's match a calculation with all the electrons."}, "notes": ["Sites are numbered by element in the order of the structure's list, and are given only where an element's atoms differ by 0.05 e or more.", "A Bader charge is not an oxidation state: in a salt it's usually smaller, and in an alloy it also counts how the atoms share the space.", "Our own script averages the atoms' charges, and gives any maximum of the density on a bond between two like atoms of a non-metal or metalloid to those atoms."], "caution": "The crystal's structure or ground state is in some doubt; see the notes after the results.", "structure": {"cell": {"a": 14.656, "b": 10.292, "c": 10.336, "beta": 134.8}, "sites": [["Y", "2a", 0, 0, 0], ["Y", "2a", 0, 0.4982, 0], ["Y", "4c", 0.0213, 0.2134, 0.7583], ["Y", "4c", 0.0207, 0.7142, 0.2826], ["Y", "4c", 0.2316, 0.9823, 0.461], ["Zr", "2b", 0, 0.4646, 0.5], ["Zr", "2b", 0, 0.968, 0.5], ["Zr", "4c", 0.2286, 0.4822, 0.9979], ["Zr", "4c", 0.2363, 0.7163, 0.7608], ["Zr", "4c", 0.2386, 0.215, 0.7173], ["O", "4c", 0.1135, 0.8464, 0.2172], ["O", "4c", 0.1161, 0.3515, 0.0067], ["O", "4c", 0.1187, 0.338, 0.4819], ["O", "4c", 0.1232, 0.1407, 0.2397], ["O", "4c", 0.1254, 0.5916, 0.5353], ["O", "4c", 0.1281, 0.6257, 0.9997], ["O", "4c", 0.1304, 0.086, 0.7255], ["O", "4c", 0.1304, 0.8399, 0.786], ["O", "4c", 0.1444, 0.5833, 0.2758], ["O", "4c", 0.1478, 0.8501, 0.5417], ["O", "4c", 0.1502, 0.0765, 0.0107], ["O", "4c", 0.1603, 0.3518, 0.7804]], "relaxed_in": "r²SCAN", "starting_structure": "a calculated one from the Alexandria database"}, "values": {"mean_charges_e": {"Y": 2.13, "Zr": 2.16, "O": -1.43}, "charges_of_unlike_sites_e": {"Y1": 2.21, "Y2": 2.21, "Y3": 2.08, "Y4": 2.11, "Y5": 2.11, "Zr1": 2.18, "Zr2": 2.02, "Zr3": 2.26, "Zr4": 2.25, "Zr5": 2.05, "O1": -1.46, "O2": -1.44, "O3": -1.44, "O4": -1.45, "O5": -1.42, "O6": -1.41, "O7": -1.4, "O8": -1.42, "O9": -1.44, "O10": -1.44, "O11": -1.43, "O12": -1.42}, "mean_basin_volumes_Å3": {"Y": 13.0, "Zr": 13.8, "O": 14.1}}, "ground_state": {"method": "r²SCAN", "program": "our DFT code", "energy_above_hull_meV_per_atom": 87, "magnetic_order": "none"}, "notes_on_the_results": {"notes": ["The remaining notes are on the crystal's structure and ground state.", "Learned potentials relaxed some other structures of this formula and put them higher, and DFT didn't calculate them, so one may still be lower.", "At its size, the gap in r²SCAN is typically 20 to 40% too narrow, by our tests, and can be under half the real one."]}, "run_times": {"this_property": ["Our DFT code, r²SCAN single point with Bader charges (40 atoms, 72 k-points): 52 s on 16 vCPUs (AMD EPYC)."]}}